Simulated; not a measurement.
{"formula": "La2CoPN", "space_group": "P2_1/m", "property": "altermagnetism and spin splitting", "method": {"name": "r²SCAN", "program": "dft", "known_error": "Its classing of a given order agreed with a second analysis for all 137 antiferromagnets in our tests, so it is as sure as the calculated order and structure."}, "notes": ["The remaining notes are on the crystal's structure and ground state.", "r²SCAN can give a metal moments that are too large, or that the real one lacks, and can choose the wrong order.", "r²SCAN puts the magnetic metals Cr, Fe and Co too low in energy beside many of their compounds, so this crystal's energy above the hull may be too high."], "structure": {"cell": {"a": 6.329, "b": 3.947, "c": 8.3, "beta": 108.77}, "sites": [["La", "2e", 0.2133, 0.25, 0.3911], ["La", "2e", 0.2239, 0.25, 0.9637], ["Co", "2e", 0.5173, 0.25, 0.7447], ["P", "2e", 0.674, 0.25, 0.3004], ["N", "2e", 0.8287, 0.25, 0.8295]], "relaxed_in": "r²SCAN", "starting_structure": "a calculated one from the Alexandria database"}, "values": {"is_altermagnet": false, "largest_spin_moment_within_a_sphere_μB": 1.13}, "ground_state": {"method": "r²SCAN", "program": "dft", "energy_above_hull_meV_per_atom": 140, "magnetic_order": "antiferromagnetic"}, "notes_on_the_results": {"notes": ["In the calculated order, spins are parallel out to 3.95 Å, and opposed in all of the Co–Co pairs at 4.46 Å and in all at 4.74 Å. The real crystal's pattern can be another.", "It isn't an altermagnet, since a translation takes one spin's atoms to the other's, which makes the two spins' bands the same at every k-point. None of the orders that were searched is one."]}}